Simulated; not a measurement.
{"formula": "Cs2SnI6", "space_group": "Fm-3m", "property": "relaxed structure and formation energy", "method": {"name": "r²SCAN+rVV10", "program": "dft", "known_error": "On compounds with a large volume per atom in our tests, it missed measured formation enthalpies by 0.06 eV per atom and volumes by 1.7% on average. Its competing phases and elements may have used one too. Put on one zero, their energies agreed within 0.13 meV per atom in nine of ten, but about one magnetic run in fifty ended in another state."}, "notes": ["A learned potential took the relaxation's first steps, and DFT finished it. No distortion of lower symmetry was looked for, except any that an order of spins or orbitals brings, so the crystal may be unstable against one.", "The values with spin–orbit coupling rest on a further run, with no atom moved. All the others leave it out.", "The hull is built from a list of measured and predicted phases of these elements, in the same method. Most of those were relaxed by a learned potential and then loosely by DFT, which in a few left the potential's cell as it was.", "The formation energy is relative to bcc Cs, grey Sn and solid I₂.", "Our list of phases has no other structure of this formula, so none was compared."], "caution": "Some of these results are doubtful; see the notes after them.", "structure": {"cell": {"a": 11.613}, "sites": [["Cs", "8c", 0.25, 0.25, 0.25], ["Sn", "4a", 0, 0, 0], ["I", "24e", 0.2474, 0, 0]], "relaxed_in": "r²SCAN+rVV10", "before_relaxation": {"source": "a measured one from the Crystallography Open Database", "space_group": "Fm-3m", "cell": {"a": 11.628}, "sites": [["Cs", "8c", 0.25, 0.25, 0.25], ["Sn", "4a", 0, 0, 0], ["I", "24e", 0.2454, 0, 0]]}}, "values": {"formation_energy_eV_per_atom": -1.081, "energy_above_hull_meV_per_atom": 0, "cohesive_energy_eV_per_atom": 2.61, "band_gap_eV": 0.26, "gap_is_direct": true, "least_direct_gap_eV": 0.26, "density_g_per_cm3": 4.86, "volume_Å3_per_atom": 43.51, "magnetic_order": "none", "formation_energy_with_spin_orbit_eV_per_atom": -1.075, "band_gap_with_spin_orbit_eV": 0.18, "least_direct_gap_with_spin_orbit_eV": 0.18, "dimensions_of_bonding": 3, "is_polar": false, "nearest_neighbours_Å": {"Sn–I": 2.87, "Cs–I": 4.11}, "neighbours": {"Cs": "12 I at 4.11 Å [CsI₁₂ cuboctahedron]", "Sn": "6 I at 2.87 Å [SnI₆ octahedron]", "I": "1 Sn at 2.87 Å and 4 Cs at 4.11 Å"}, "lowest_mixture_of_other_formulas": [{"formula": "Cs3Sn2I9", "space_group": "P-3m1", "share_of_atoms": 0.778, "formation_energy_eV_per_atom": -1.073, "structure_is_from": "Alexandria"}, {"formula": "CsI3", "space_group": "Pnma", "share_of_atoms": 0.222, "formation_energy_eV_per_atom": -0.954, "structure_is_from": "the Materials Project"}], "energy_above_that_mixture_meV_per_atom": -34}, "measured": ["Measured at an unlisted temperature: a = 11.628 Å (Stoumpos et al., Inorganic Chemistry, 2013; COD 4335642). The relaxed volume is 0.4% smaller. In the measured cell, the relaxed fractional coordinates put every atom within 0.03 Å of its measured place.", "The measured isomer shift of its Sn atoms is 1.32 mm/s, against SnO₂, by Mössbauer spectroscopy, on a powder (Dalpian et al., arXiv:1705.01565, 2017).", "Measured: volume 43.67 Å³/atom (293 K, diffraction)."], "notes_on_the_results": {"notes": ["With a gap as narrow as this crystal's, r²SCAN+rVV10 can put the wrong valley lowest, as it does in Ge.", "The relaxed crystal is itself among the listed phases, one from the Materials Project, and the Materials Project or the COD lists a sample in its space group.", "No moments survive from a start with parallel spins.", "The band gap is direct, at Γ.", "Spin–orbit coupling changes the gap little, and narrows the direct gaps little on average, so the bands are taken not to be inverted by it.", "In r²SCAN+rVV10, a gap as narrow as this crystal's is often half the real one, or less."]}, "run_times": {"relaxation_and_ground_state": ["r²SCAN+rVV10 single point, 4 runs (9 atoms, 3×3×3 k-mesh): from 5 s (light settings) to 9 s (spin-polarised) on 4 vCPUs (Intel Xeon), summing to 26 s.", "r²SCAN+rVV10 relaxation (9 atoms, 4×4×4 k-mesh, 5 steps): 18 s on 4 vCPUs (Intel Xeon).", "r²SCAN+rVV10 relaxation (9 atoms, 5×5×5 k-mesh, 2 steps): 8 s on 16 vCPUs (Intel Xeon).", "r²SCAN+rVV10 single point with band energies, 2 runs (9 atoms, 4×4×4 k-mesh): 5 s (bands at 2 k-points) and 15 s (bands at 32 k-points) on 4 vCPUs (Intel Xeon).", "r²SCAN+rVV10+SOC single point with band energies, 2 runs (9 atoms, 3×3×3 k-mesh): 7 s (bands at 6 k-points) and 10 s (with a search for the band edges over many further k-points) on 16 vCPUs.", "Together these used 11 vCPU-minutes."]}}